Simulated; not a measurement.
{"series": "Al0.75Sc0.25N with 4 X on cation sites, in a cell of 48 formula units, as a film at +1% strain", "what_changes": "the element X", "about": "These values are gathered from the members' own records, and the series may have further members that aren't given here. A pair of members is compared in the methods that have both. The methods disagree on it if two put it in opposite orders, each by more than any stated margin, and it's otherwise too close to tell if one is within that margin. Signs are counted likewise. A percentage is null where the mean size is within the margin. Agreement between methods doesn't show that they're right.", "quantities": [{"quantity": "the wurtzite phase's gap, in eV", "methods_and_checks": ["DFT, from structures that the learned potential PET-MAD proposed. Each semilocal functional has its own relaxations, and any other method is a single point on those of r²SCAN+rVV10. A film is a bulk cell, strained from its own composition's stress-free wurtzite phase. The gap counts a defect's level. The nearest checks against measurements follow. The HSE06 gap, against AlScN, AlBN, AlYN and ZnMgO films: 12% off on 13 values (mark 10%); the changes are 39% off; 7 of 8 go the right way. This missed our marks."], "members": [{"member": "B", "r²SCAN+rVV10": 2.44, "r²SCAN": 2.47, "PBEsol": 2.07, "LDA": 2.03, "HSE06": 3.28}, {"member": "Y", "r²SCAN+rVV10": 3.52, "r²SCAN": 3.56, "PBEsol": 3.02, "LDA": 2.98, "HSE06": 4.36}, {"member": "La", "r²SCAN+rVV10": 2.88, "r²SCAN": 2.92, "PBEsol": 2.49, "LDA": 2.44, "HSE06": 3.71}, {"member": "Ga", "r²SCAN+rVV10": 3.73, "r²SCAN": 3.77, "PBEsol": 3.24, "LDA": 3.2, "HSE06": 4.61}], "agreement": {"margin": 0.03, "all methods": {"on_each_member's_sign": {"agree": 4, "disagree": 0}, "on_each_pair's_order": {"agree": 6, "disagree": 0}}, "r²SCAN against r²SCAN+rVV10": {"on_each_member's_sign": {"agree": 4, "disagree": 0}, "on_each_pair's_order": {"agree": 6, "disagree": 0}, "mean_difference": 0.0375, "mean_absolute_difference_as_percent_of_the_mean_size": 1.2, "mean_absolute_difference_in_changes_between_members_as_percent_of_their_mean_size": 0.7}, "PBEsol against r²SCAN+rVV10": {"on_each_member's_sign": {"agree": 4, "disagree": 0}, "on_each_pair's_order": {"agree": 6, "disagree": 0}, "mean_difference": -0.437, "mean_absolute_difference_as_percent_of_the_mean_size": 13.9, "mean_absolute_difference_in_changes_between_members_as_percent_of_their_mean_size": 10.9}, "LDA against r²SCAN+rVV10": {"on_each_member's_sign": {"agree": 4, "disagree": 0}, "on_each_pair's_order": {"agree": 6, "disagree": 0}, "mean_difference": -0.48, "mean_absolute_difference_as_percent_of_the_mean_size": 15.3, "mean_absolute_difference_in_changes_between_members_as_percent_of_their_mean_size": 10.6}, "HSE06 against r²SCAN+rVV10": {"on_each_member's_sign": {"agree": 4, "disagree": 0}, "on_each_pair's_order": {"agree": 6, "disagree": 0}, "mean_difference": 0.848, "mean_absolute_difference_as_percent_of_the_mean_size": 27.0, "mean_absolute_difference_in_changes_between_members_as_percent_of_their_mean_size": 3.3}}}, {"quantity": "the barrier to uniform reversal by the layered hexagonal structure, in meV per formula unit", "methods_and_checks": ["DFT, from structures that the learned potential PET-MAD proposed. Each semilocal functional has its own relaxations, and any other method is a single point on those of r²SCAN+rVV10. A film is a bulk cell, strained from its own composition's stress-free wurtzite phase. A barrier is its top over the starting state, so it leaves out the larger climb from any lower structure on the way. Barriers have no measured values. The nearest checks against measurements follow, for r²SCAN+rVV10. The steepest slope of a uniform reversal's energy against its polarisation, in stress-free cells, against alloy films' coercive fields: 4.0 times as large on 9 values (mark 50%). This missed our marks. In clamped AlScN it's 6 times. Films switch by nuclei and moving walls. That slope's relative changes, against those of coercive fields: the changes are 39% off; 12 of 14 go the right way. This met our marks."], "members": [{"member": "B", "r²SCAN+rVV10": 171.3, "r²SCAN": 181.2, "PBEsol": 138.0, "LDA": 132.4, "HSE06": 173.0}, {"member": "Y", "r²SCAN+rVV10": 214.0, "r²SCAN": 223.3, "PBEsol": 171.8, "LDA": 168.5, "HSE06": 210.6}, {"member": "La", "r²SCAN+rVV10": 282.7, "r²SCAN": 288.0, "PBEsol": 237.0, "LDA": 240.3, "HSE06": 278.1}, {"member": "Ga", "r²SCAN+rVV10": 240.8, "r²SCAN": 250.2, "PBEsol": 203.0, "LDA": 200.1, "HSE06": 241.1}], "agreement": {"margin": 2.0, "all methods": {"on_each_member's_sign": {"agree": 4, "disagree": 0}, "on_each_pair's_order": {"agree": 6, "disagree": 0}}, "r²SCAN against r²SCAN+rVV10": {"on_each_member's_sign": {"agree": 4, "disagree": 0}, "on_each_pair's_order": {"agree": 6, "disagree": 0}, "mean_difference": 8.47, "mean_absolute_difference_as_percent_of_the_mean_size": 3.7, "mean_absolute_difference_in_changes_between_members_as_percent_of_their_mean_size": 3.9}, "PBEsol against r²SCAN+rVV10": {"on_each_member's_sign": {"agree": 4, "disagree": 0}, "on_each_pair's_order": {"agree": 6, "disagree": 0}, "mean_difference": -39.8, "mean_absolute_difference_as_percent_of_the_mean_size": 17.5, "mean_absolute_difference_in_changes_between_members_as_percent_of_their_mean_size": 11.5}, "LDA against r²SCAN+rVV10": {"on_each_member's_sign": {"agree": 4, "disagree": 0}, "on_each_pair's_order": {"agree": 6, "disagree": 0}, "mean_difference": -41.9, "mean_absolute_difference_as_percent_of_the_mean_size": 18.4, "mean_absolute_difference_in_changes_between_members_as_percent_of_their_mean_size": 6.0}, "HSE06 against r²SCAN+rVV10": {"on_each_member's_sign": {"agree": 4, "disagree": 0}, "on_each_pair's_order": {"agree": 6, "disagree": 0}, "mean_difference": -1.5, "mean_absolute_difference_as_percent_of_the_mean_size": 1.1, "mean_absolute_difference_in_changes_between_members_as_percent_of_their_mean_size": 6.3}}}, {"quantity": "the barrier on the lowest free path found, in meV per formula unit", "methods_and_checks": ["DFT, from structures that the learned potential PET-MAD proposed. Each semilocal functional has its own relaxations, and any other method is a single point on those of r²SCAN+rVV10. A film is a bulk cell, strained from its own composition's stress-free wurtzite phase. A barrier is its top over the starting state, so it leaves out the larger climb from any lower structure on the way. On a free path the rows of atoms needn't reverse in step, so its barrier depends on the cell's size. The main method is r²SCAN+rVV10. The other methods have only the saddle that is highest in the main one. Barriers have no measured values. The nearest checks against measurements follow, for r²SCAN+rVV10. The steepest slope of a uniform reversal's energy against its polarisation, in stress-free cells, against alloy films' coercive fields: 4.0 times as large on 9 values (mark 50%). This missed our marks. In clamped AlScN it's 6 times. Films switch by nuclei and moving walls. That slope's relative changes, against those of coercive fields: the changes are 39% off; 12 of 14 go the right way. This met our marks."], "members": [{"member": "B", "r²SCAN+rVV10": 51.2, "r²SCAN": 52.2, "PBEsol": 42.7, "LDA": 37.4, "HSE06": 49.3}, {"member": "Y", "r²SCAN+rVV10": 60.4, "r²SCAN": 58.2, "PBEsol": 56.0, "LDA": 58.3, "HSE06": 56.6}, {"member": "La", "r²SCAN+rVV10": 56.2, "r²SCAN": 53.4, "PBEsol": 53.0, "LDA": 55.6, "HSE06": 52.8}, {"member": "Ga", "r²SCAN+rVV10": 71.0, "r²SCAN": 68.9, "PBEsol": 67.5, "LDA": 69.6, "HSE06": 68.5}], "agreement": {"margin": 2.0, "all methods": {"on_each_member's_sign": {"agree": 4, "disagree": 0}, "on_each_pair's_order": {"agree": 5, "disagree": 0, "too_close_to_tell": 1}}, "r²SCAN against r²SCAN+rVV10": {"on_each_member's_sign": {"agree": 4, "disagree": 0}, "on_each_pair's_order": {"agree": 5, "disagree": 0, "too_close_to_tell": 1}, "mean_difference": -1.52, "mean_absolute_difference_as_percent_of_the_mean_size": 3.4, "mean_absolute_difference_in_changes_between_members_as_percent_of_their_mean_size": 18.1}, "PBEsol against r²SCAN+rVV10": {"on_each_member's_sign": {"agree": 4, "disagree": 0}, "on_each_pair's_order": {"agree": 6, "disagree": 0}, "mean_difference": -4.9, "mean_absolute_difference_as_percent_of_the_mean_size": 8.2, "mean_absolute_difference_in_changes_between_members_as_percent_of_their_mean_size": 26.4}, "LDA against r²SCAN+rVV10": {"on_each_member's_sign": {"agree": 4, "disagree": 0}, "on_each_pair's_order": {"agree": 6, "disagree": 0}, "mean_difference": -4.48, "mean_absolute_difference_as_percent_of_the_mean_size": 7.5, "mean_absolute_difference_in_changes_between_members_as_percent_of_their_mean_size": 63.4}, "HSE06 against r²SCAN+rVV10": {"on_each_member's_sign": {"agree": 4, "disagree": 0}, "on_each_pair's_order": {"agree": 6, "disagree": 0}, "mean_difference": -2.9, "mean_absolute_difference_as_percent_of_the_mean_size": 4.9, "mean_absolute_difference_in_changes_between_members_as_percent_of_their_mean_size": 10.4}}}, {"quantity": "the polarisation that reverses by the layered hexagonal structure, in μC/cm²", "methods_and_checks": ["DFT, from structures that the learned potential PET-MAD proposed. Each semilocal functional has its own relaxations, and any other method is a single point on those of r²SCAN+rVV10. A film is a bulk cell, strained from its own composition's stress-free wurtzite phase. The nearest checks against measurements follow, for r²SCAN+rVV10. The polarisation, against the remanent one of AlScN, AlBN, AlYN, AlGdN, GaScN and ZnMgO films: 7% off on 15 values (mark 10%); the changes are 37% off; 6 of 6 go the right way. This met our marks."], "members": [{"member": "B", "r²SCAN+rVV10": 116.1, "r²SCAN": 116.6, "PBEsol": 114.5, "LDA": 115.3}, {"member": "Y", "r²SCAN+rVV10": 102.3, "r²SCAN": 103.0, "PBEsol": 99.9, "LDA": 100.3}, {"member": "La", "r²SCAN+rVV10": 105.0, "r²SCAN": 105.3, "PBEsol": 102.9, "LDA": 103.8}, {"member": "Ga", "r²SCAN+rVV10": 112.1, "r²SCAN": 112.5, "PBEsol": 110.7, "LDA": 111.6}], "agreement": {"margin": 0.3, "all methods": {"on_each_member's_sign": {"agree": 4, "disagree": 0}, "on_each_pair's_order": {"agree": 6, "disagree": 0}}, "r²SCAN against r²SCAN+rVV10": {"on_each_member's_sign": {"agree": 4, "disagree": 0}, "on_each_pair's_order": {"agree": 6, "disagree": 0}, "mean_difference": 0.475, "mean_absolute_difference_as_percent_of_the_mean_size": 0.4, "mean_absolute_difference_in_changes_between_members_as_percent_of_their_mean_size": 2.7}, "PBEsol against r²SCAN+rVV10": {"on_each_member's_sign": {"agree": 4, "disagree": 0}, "on_each_pair's_order": {"agree": 6, "disagree": 0}, "mean_difference": -1.87, "mean_absolute_difference_as_percent_of_the_mean_size": 1.7, "mean_absolute_difference_in_changes_between_members_as_percent_of_their_mean_size": 7.2}, "LDA against r²SCAN+rVV10": {"on_each_member's_sign": {"agree": 4, "disagree": 0}, "on_each_pair's_order": {"agree": 6, "disagree": 0}, "mean_difference": -1.12, "mean_absolute_difference_as_percent_of_the_mean_size": 1.0, "mean_absolute_difference_in_changes_between_members_as_percent_of_their_mean_size": 10.1}}}]}